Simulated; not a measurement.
{"formula": "PuPt2", "space_group": "Fd-3m", "property": "a calculation that gave no result", "of": {"calculation": "a slab", "settings": {"faces": 3, "most_electrons": 2100, "hybrid_electrons": 1200, "states": true, "thickness": 12, "hybrid": false}, "face": "(1 0 0)", "cut": "3 of 3"}, "method": {"name": "a slab, for the crystal as relaxed in r²SCAN", "program": "dft"}, "notes": ["The remaining notes are on the crystal's structure and ground state.", "A partly filled 5f shell has several states in r²SCAN, and a calculation can end in one that is up to 0.1 eV per atom above the lowest, with another gap and another ranking of the magnetic orders. In our tests, r²SCAN's volumes for metals with moments on plutonium ran from 6% too small to 10% too large.", "The ground state's moments on plutonium are the spins alone, without the orbital moments that spin–orbit coupling brings. The real moments on plutonium, and their order, may be quite different, and in many such metals they vanish.", "DFT can miss strong correlation in the 5f bands of plutonium, so the real states at the Fermi level may be quite different.", "r²SCAN can give a metal moments that are too large, or that the real one lacks, and can choose the wrong order."], "caution": "The crystal's structure or ground state is in some doubt; see the notes after the results.", "structure": {"origin_choice": 2, "cell": {"a": 7.703}, "sites": [["Pu", "8a", 0.125, 0.125, 0.125], ["Pt", "16d", 0.5, 0.5, 0.5]], "relaxed_in": "r²SCAN", "starting_structure": "a measured one from the Crystallography Open Database"}, "ground_state": {"method": "r²SCAN", "program": "dft", "energy_above_hull_meV_per_atom": 0, "magnetic_order": "ferromagnetic", "kind_of_order_is_decided_in_this_method": false}, "notes_on_the_results": {"notes": ["The slab of (1 0 0) gave no values. A run needed more time or memory than it was given.", "The remaining notes are on the crystal's structure and ground state.", "The magnetic order is undecided, since an order that lay near or below parallel spins in rougher runs has no final run on this structure.", "A distortion to a lower symmetry strains the crystal by up to 0.5% and shifts atoms by up to 0.03 Å, which is averaged out in the structure that is given."]}, "run_times": {"this_calculation": ["The learned potential PET-OMat, first guess at the structure, which DFT may not use (12 atoms): 11 s on 4 vCPUs (AMD EPYC).", "The learned potential PET-OMat, screening and relaxations of candidate slabs, 4 runs (at most 96 atoms): from 52 s (1 face) to 3.4 min (7 faces) on 16 vCPUs (AMD EPYC), summing to 6.9 min.", "r²SCAN relaxation in a fixed cell, with its SCF unconverged, 9 runs (spin-polarised, cell with vacuum): from 11 min (24 atoms, 49 k-points) to 4.7 h (60 atoms, 16 k-points) on 16 vCPUs, summing to 16 h.", "r²SCAN relaxation in a fixed cell, with its SCF unconverged (36 atoms, 28 k-points, spin-polarised, cell with vacuum): 76 s on one H100 GPU.", "r²SCAN relaxation in a fixed cell (60 atoms, 16 k-points, spin-polarised, cell with vacuum, 5 steps): 64 min on one H100 GPU.", "r²SCAN relaxation in a fixed cell, 2 runs (spin-polarised, cell with vacuum): 87 min (24 atoms, 49 k-points, 5 steps) and 4.0 h (36 atoms, 28 k-points, 4 steps) on 32 vCPUs (Intel Xeon).", "r²SCAN relaxation in a fixed cell (36 atoms, 28 k-points, spin-polarised, cell with vacuum, 5 steps): 50 min on 16 vCPUs (Intel Xeon).", "r²SCAN single point, with its SCF unconverged, 2 runs (60 atoms, 30 k-points, spin-polarised, cell with vacuum): 83 min to 5.2 h each on 32 vCPUs.", "r²SCAN single point, with its SCF unconverged, 2 runs (36 atoms, 60 k-points, spin-polarised, cell with vacuum): 36 to 94 min each on 16 vCPUs (Intel Xeon).", "r²SCAN single point, out of memory (60 atoms, 30 k-points, spin-polarised, cell with vacuum): 6 s on 32 vCPUs (Intel Xeon).", "r²SCAN relaxation in a fixed cell, out of memory, 3 runs (spin-polarised, cell with vacuum): from 3 s (48 atoms, 25 k-points) to 8 s (60 atoms, 16 k-points) on 32 vCPUs (Intel Xeon), summing to 18 s.", "r²SCAN relaxation in a fixed cell, unfinished (36 atoms, 28 k-points, spin-polarised, cell with vacuum): 5.0 h on 32 vCPUs (Intel Xeon).", "r²SCAN single point, 3 runs (spin-polarised, cell with vacuum): from 1.8 h (24 atoms, 100 k-points) to 2.4 h (36 atoms, 60 k-points) on 32 vCPUs, summing to 6.1 h.", "r²SCAN single point (12 atoms, 900 k-points, spin-polarised): 47 s on one H100 GPU.", "r²SCAN single point, 2 runs (spin-polarised): 5.4 min (12 atoms, 900 k-points) and 38 min (24 atoms, 100 k-points, cell with vacuum) on 16 vCPUs (Intel Xeon).", "Together these used 1050 vCPU-hours and 66 min of an H100."]}}